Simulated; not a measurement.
{"formula": "HfMoCr4", "space_group": "F-43m", "property": "relaxed structure and formation energy", "method": {"name": "r²SCAN", "program": "dft", "known_error": "On alloys and other crystals with few anions or none in our tests, it missed measured formation enthalpies by 0.05 eV per atom and volumes by 1.5% on average. Its competing phases and elements may have used any of our builds. Put on one zero, their energies agreed within 0.13 meV per atom in nine of ten, but about one magnetic run in fifty ended in another state."}, "notes": ["A learned potential took the relaxation's first steps, and DFT finished it. No distortion of lower symmetry was looked for, except any that an order of spins or orbitals brings, so the crystal may be unstable against one.", "The values with spin–orbit coupling rest on a further run, with no atom moved. All the others leave it out.", "The hull is built from a list of measured and predicted phases of these elements, in the same method. Most of those were relaxed by a learned potential and then loosely by DFT, which in a few left the potential's cell as it was.", "In our tests the cohesive energies of 22 transition metals missed by 0.4 eV per atom on average, and a compound carries its elements' errors in proportion.", "The states at the Fermi level are averaged over about 0.1 eV.", "Our list of phases has no other structure of this formula, so none was compared.", "r²SCAN puts the magnetic metals Cr, Fe and Co too low in energy beside many of their compounds, so one that has been made can seem unstable, most of all where that element is among its competing phases. In our tests, the formation energies of CoSb, Co₂P, Zr₂Co, HfCo₂, FeGe, FeSi and Cr₃Si lay about 0.1 to 0.2 eV per atom above measured ones, but those of Pt's alloys with Cr or Fe (CrPt₃, FePt, FePt₃ and Fe₃Pt) lay about as far below."], "values": {"formation_energy_eV_per_atom": 0.187, "energy_above_hull_meV_per_atom": 229, "cohesive_energy_eV_per_atom": 4.14, "band_gap_eV": 0.0, "states_at_fermi_level_per_eV_per_atom": 0.87, "unenhanced_sommerfeld_coefficient_mJ_per_K2_per_mol_of_atoms": 2.04, "density_g_per_cm3": 9.72, "volume_Å3_per_atom": 13.74, "magnetic_order": "none", "formation_energy_with_spin_orbit_eV_per_atom": 0.183, "band_gap_with_spin_orbit_eV": 0.0, "states_at_fermi_level_with_spin_orbit_per_eV_per_atom": 0.88, "dimensions_of_bonding": 3, "is_polar": false, "nearest_neighbours_Å": {"Cr–Cr": 2.43, "Mo–Cr": 2.86, "Hf–Cr": 2.87}, "neighbours": {"Hf": "12 Cr at 2.87 Å and 4 Mo at 2.99 Å", "Mo": "12 Cr at 2.86 Å and 4 Hf at 2.99 Å", "Cr": "6 Cr (3 at 2.43 and 3 at 2.45 Å), 3 Mo at 2.86 Å and 3 Hf at 2.87 Å [icosahedron]"}, "lowest_mixture_of_other_formulas": [{"formula": "Cr", "share_of_atoms": 0.667}, {"formula": "HfMo2", "space_group": "Fd-3m", "share_of_atoms": 0.25, "formation_energy_eV_per_atom": -0.166, "structure_is_from": "the Materials Project"}, {"formula": "Hf", "share_of_atoms": 0.083}], "energy_above_that_mixture_meV_per_atom": 229}, "structure": {"cell": {"a": 6.908}, "sites": [["Hf", "4a", 0, 0, 0], ["Mo", "4c", 0.25, 0.25, 0.25], ["Cr", "16e", 0.6244, 0.6244, 0.6244]], "relaxed_in": "r²SCAN", "before_relaxation": {"source": "a calculated one from the Alexandria database", "space_group": "F-43m", "cell": {"a": 6.947}, "sites": [["Hf", "4a", 0, 0, 0], ["Mo", "4c", 0.25, 0.25, 0.25], ["Cr", "16e", 0.6245, 0.6245, 0.6245]]}}, "notes_on_the_results": {"notes": ["The formation energy is relative to hcp Hf, bcc Mo and antiferromagnetic bcc Cr.", "No lower state came from starting with parallel or opposed spins."]}, "run_times": {"relaxation_and_ground_state": ["The learned potential PET-OMat, first guess at the structure, which DFT may not use (6 atoms): 11 s on 4 vCPUs (AMD EPYC).", "r²SCAN single point, 20 runs: from 5 s (6 atoms, 7×7×7 k-mesh, light settings) to 60 s (12 atoms, 216 k-points, spin-polarised, light settings) on 4 vCPUs, summing to 7.1 min.", "r²SCAN relaxation (6 atoms, 8×8×8 k-mesh, 4 steps): 11 s on 4 vCPUs (Intel Xeon).", "r²SCAN relaxation, 5 runs (12 atoms): from 17 s (256 k-points, 5 steps) to 86 s (192 k-points, spin-polarised, 13 steps) on 16 vCPUs (AMD EPYC), summing to 4.2 min.", "r²SCAN single point with band energies (6 atoms, 8×8×8 k-mesh, bands at 108 k-points): 9 s on 4 vCPUs (Intel Xeon).", "r²SCAN single point with density of states (6 atoms, 6×6×6 k-mesh, 12×12×12 k-mesh for the density of states): 8 s on 4 vCPUs (Intel Xeon).", "r²SCAN+SOC single point with density of states (6 atoms, 6×6×6 k-mesh, 12×12×12 k-mesh for the density of states): 11 s on 16 vCPUs (AMD EPYC).", "Together these used 1.7 vCPU-hours."]}}